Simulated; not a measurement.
{"formula": "La3Cu4Sb4O2", "space_group": "I4/mmm", "property": "orbital make-up of the electronic states", "method": {"name": "r²SCAN, with Löwdin's projections of the states", "program": "our DFT code", "known_error": "In our tests on 61 crystals, our DFT code and VASP agreed within 0.05 eV on a centre and 1 point on a share nine times in ten, but another choice of orbitals often changes a share by 10 to 60% of itself, and typically moves a centre by 0.1 eV, or by 0.3 for an early metal's d and 0.7 for a metal's p."}, "notes": ["Our DFT code projects the states on free atoms' orbitals, made orthogonal by Löwdin's method, and our own script averages over energy, so counts and shares are approximate.", "A shell's centre is the mean energy of the middle 80% of its filled states, over all its element's atoms, and its marks are the means around their 10% and 90% points. Its count includes its share of the bonds, so a formally empty shell has one too.", "What a shell has below the lowest energy that is counted, as in the 2s bands of N, O and F, is left out, so its count can be short.", "Energies are from the Fermi level, and states are counted down to −12 eV, or −17 for Sb 5s. A shell may have gaps between its marks, so its centre is a mean and needn't be a level. Weight in a distant band can pull a mark far out, and the centre too.", "Densities of states are of both spins, and are converged to about 5%, except beside narrow peaks and in dips. Those at the Fermi level are averaged over about 0.1 eV, so beside a steep edge they take in its tail.", "The rest of the states lies in shells that aren't named, such as most elements' outer s, or in no orbital, as between the atoms. Most metals' empty p shells aren't projected on, so their neighbours' counts and shares take in part of that weight.", "The d shell of La is wide enough to take in part of the neighbours' states, so its weight in the filled states and at the Fermi level can be too high.", "The f shell of La is empty in the free atom, so its count is mixed in from other states, and its weight in the filled states and at the Fermi level depends much on the projection.", "These states are calculated without spin–orbit coupling, which would split Sb 5p."], "values": {"filled_shells": {"La 5d": {"electrons_per_atom": 1.7, "centre_eV": -3.43, "lower_mark_eV": -7.2, "upper_mark_eV": -0.8}, "La 4f": {"electrons_per_atom": 0.2, "centre_eV": -2.55, "lower_mark_eV": -4.5, "upper_mark_eV": -0.3}, "Cu 3d": {"electrons_per_atom": 9.8, "centre_eV": -3.22, "lower_mark_eV": -4.1, "upper_mark_eV": -2.1}, "Sb 5s": {"electrons_per_atom": 1.6, "centre_eV": -9.73, "lower_mark_eV": -11.1, "upper_mark_eV": -4.9}, "Sb 5p": {"electrons_per_atom": 3.8, "centre_eV": -3.12, "lower_mark_eV": -5.4, "upper_mark_eV": -0.6}, "O 2p": {"electrons_per_atom": 4.7, "centre_eV": -3.95, "lower_mark_eV": -4.7, "upper_mark_eV": -3.0}}, "states_at_the_fermi_level_per_eV_per_atom": 0.24, "mean_states_per_eV_per_atom_in_ranges_from_the_fermi_level": {"−1.5 to 0 eV": 0.38, "−0.3 to 0 eV": 0.28, "0 to 0.3 eV": 0.19, "0 to 1.5 eV": 0.25}, "shares_at_the_fermi_level_percent": {"Sb 5p": 56, "Cu 3d": 15, "La 5d": 12, "La 4f": 7, "Sb 5s": 2, "O 2p": 1, "the rest": 7}, "states_at_the_fermi_level_per_eV_per_atom_of_its_element": {"La 5d": 0.12, "La 4f": 0.067, "Cu 3d": 0.12, "Sb 5s": 0.014, "Sb 5p": 0.43, "O 2p": 0.023}}, "structure": {"cell": {"a": 4.266, "c": 29.87}, "sites": [["La", "2a", 0, 0, 0], ["La", "4e", 0, 0, 0.288], ["Cu", "8g", 0, 0.5, 0.1], ["Sb", "4e", 0, 0, 0.1488], ["Sb", "4e", 0, 0, 0.4501], ["O", "4d", 0, 0.5, 0.25]], "relaxed_in": "r²SCAN", "starting_structure": "a calculated one from the Open Quantum Materials Database"}, "ground_state": {"method": "r²SCAN", "program": "our DFT code", "energy_above_hull_meV_per_atom": 36, "magnetic_order": "none"}, "notes_on_the_results": {"notes": ["Within 1.5 eV of the Fermi level the density of states, per eV and atom and averaged over about 0.1 eV, is highest (0.61) at the lower end of that range. Within 1.5 eV of the Fermi level it is lowest (0.14) at +1.05 eV."]}, "run_times": {"this_property": ["Our DFT code, r²SCAN single point with density of states (13 atoms, 9×9×9 k-mesh, 16×16×16 k-mesh for the density of states): 48 s on 16 vCPUs (AMD EPYC)."]}}